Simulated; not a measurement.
{"formula": "NaIn2PaTe4", "space_group": "P2/m", "property": "band gap", "method": {"name": "HSE06, without phonons or spin–orbit coupling", "program": "dft", "known_error": "In our tests HSE06 left no gap in two magnets that are measured to have one of about 1 eV or more."}, "notes": ["The calculation keeps the crystal's symmetry, so it could miss a gap that needs orbitals or charges to order, or atoms to pair.", "The remaining notes are on the crystal's structure and ground state.", "Few compounds of Pa have been made, so a missing competing phase is likelier than usual.", "A partly filled 5f shell has several states in r²SCAN, and a calculation can end in one that is up to 0.1 eV per atom above the lowest, with another gap and another ranking of the magnetic orders. In our tests, r²SCAN's volumes for metals with moments on uranium, plutonium or americium ran from 6% too small to 15% too large.", "The ground state's moments on protactinium are the spins alone, without the orbital moments that spin–orbit coupling brings. The real moments on protactinium, and their order, may be quite different, and in many such metals they vanish.", "DFT can miss strong correlation in the 5f bands of protactinium, so the real states at the Fermi level may be quite different.", "r²SCAN+rVV10 can give a metal moments that are too large, or that the real one lacks, and can choose the wrong order."], "caution": "Some of these results are doubtful; see the notes after them.", "values": {"band_gap_eV": 0.0, "sizes_of_the_largest_moments_within_atomic_spheres_μB": {"Pa": 1.04}}, "structure": {"cell": {"a": 7.823, "b": 4.311, "c": 8.078, "beta": 107}, "sites": [["Na", "1a", 0, 0, 0], ["In", "1f", 0, 0.5, 0.5], ["In", "1g", 0.5, 0, 0.5], ["Pa", "1e", 0.5, 0.5, 0], ["Te", "2m", 0.2689, 0, 0.7658], ["Te", "2n", 0.2721, 0.5, 0.2465]], "relaxed_in": "r²SCAN+rVV10", "starting_structure": "a calculated one from the Alexandria database"}, "ground_state": {"method": "r²SCAN+rVV10", "program": "dft", "energy_above_hull_meV_per_atom": 90, "band_gap_eV": 0.0, "band_gap_with_spin_orbit_eV": 0.0, "magnetic_order": "antiferromagnetic", "kind_of_order_is_decided_in_this_method": false}, "notes_on_the_results": {"notes": ["HSE06's state is the lower of two that were found with the d or f orbitals filled differently, by 8 meV per atom.", "The remaining notes are on the crystal's structure and ground state.", "The magnetic order is undecided, since the lowest states are too close to rank with confidence."]}, "run_times": {"this_property": ["HSE06 single point with band energies, 2 runs (16 atoms, 32 k-points, bands at 6 k-points, spin-polarised): 28 to 34 min each on 32 vCPUs (Intel Xeon).", "PBEsol+U single point, 3 runs (16 atoms, 6 k-points, spin-polarised): 19 s to 4.7 min each on 4 vCPUs (Intel Xeon), summing to 5.3 min.", "PBEsol+U search for the lowest filling of the orbitals (16 atoms, 6 k-points, spin-polarised, light settings): 7.9 min on 4 vCPUs (Intel Xeon).", "Together these used 34 vCPU-hours."]}}